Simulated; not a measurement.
{"formula": "ScTi2Al3", "space_group": "Imma", "property": "relaxed structure and formation energy", "method": {"name": "r²SCAN", "program": "dft", "known_error": "On alloys and other crystals with few anions or none in our tests, it missed measured formation enthalpies by 0.05 eV per atom and volumes by 1.5% on average. Its competing phases and elements may have used any of our builds. Put on one zero, their energies agreed within 0.13 meV per atom in nine of ten, but about one magnetic run in fifty ended in another state."}, "notes": ["A learned potential took the relaxation's first steps, and DFT finished it. No distortion of lower symmetry was looked for, except any that an order of spins or orbitals brings, so the crystal may be unstable against one.", "The hull is built from a list of measured and predicted phases of these elements, in the same method. Most of those were relaxed by a learned potential and then loosely by DFT, which in a few left the potential's cell as it was.", "In our tests the cohesive energies of 22 transition metals missed by 0.4 eV per atom on average, and a compound carries its elements' errors in proportion.", "The states at the Fermi level are averaged over about 0.1 eV.", "A label such as Ti1 counts that element's sites, in the structure's order.", "The formation energy is relative to hcp Sc (ferromagnetic in r²SCAN, unlike the real metal; the moments lower that metal by about 40 meV per Sc atom), ω-Ti (lower in r²SCAN than its usual form) and fcc Al.", "Our list of phases has no other structure of this formula, so none was compared.", "r²SCAN can give a metal moments that are too large, or that the real one lacks, and can choose the wrong order."], "values": {"formation_energy_eV_per_atom": -0.43, "energy_above_hull_meV_per_atom": 25, "cohesive_energy_eV_per_atom": 4.46, "band_gap_eV": 0.0, "states_at_fermi_level_per_eV_per_atom": 0.58, "unenhanced_sommerfeld_coefficient_mJ_per_K2_per_mol_of_atoms": 1.37, "density_g_per_cm3": 3.57, "volume_Å3_per_atom": 17.17, "magnetic_order": "antiferromagnetic", "kind_of_order_is_decided_in_this_method": true, "net_moment_μB_per_formula_unit": 0.0, "dimensions_of_bonding": 3, "is_polar": false, "nearest_neighbours_Å": {"Ti–Al": 2.83, "Ti–Ti": 2.84, "Al–Al": 2.86, "Sc–Ti": 2.86}, "neighbours": {"Sc": "2 Ti at 2.86 Å, 8 Al (2 at 2.88, 4 at 2.96 and 2 at 3.00 Å) and 2 Sc at 2.92 Å [cuboctahedron]", "Ti1": "8 Al (2 at 2.83, 4 at 2.91 and 2 at 2.97 Å), 2 Ti at 2.84 Å and 2 Sc at 2.86 Å [cuboctahedron]", "Ti2": "4 Ti (2 at 2.84 and 2 at 2.88 Å) and 8 Al (4 at 2.86, 2 at 2.88 and 2 at 2.91 Å) [cuboctahedron]", "Al1": "4 Al at 2.86 Å, 2 Sc at 2.88 Å and 6 Ti at 2.91 Å [cuboctahedron]", "Al2": "5 Ti at 2.83 to 2.97 Å, 4 Al (2 at 2.86 and 2 at 2.89 Å) and 3 Sc (2 at 2.96 and 1 at 3.00 Å) [cuboctahedron]"}, "lowest_mixture_of_other_formulas": [{"formula": "TiAl", "space_group": "P4/mmm", "share_of_atoms": 0.667, "formation_energy_eV_per_atom": -0.444, "structure_is_from": "the Materials Project"}, {"formula": "ScAl", "space_group": "Pbam", "share_of_atoms": 0.333, "formation_energy_eV_per_atom": -0.479, "structure_is_from": "OQMD"}], "energy_above_that_mixture_meV_per_atom": 25}, "structure": {"cell": {"a": 4.052, "b": 8.364, "c": 12.162}, "sites": [["Sc", "4e", 0, 0.25, 0.1634], ["Ti", "4e", 0, 0.25, 0.5022], ["Ti", "4e", 0, 0.25, 0.834], ["Al", "4a", 0, 0, 0], ["Al", "8h", 0, 0.0085, 0.6654]], "relaxed_in": "r²SCAN", "before_relaxation": {"source": "a calculated one from the Alexandria database", "space_group": "Imma", "cell": {"a": 4.095, "b": 8.198, "c": 12.278}, "sites": [["Sc", "4e", 0, 0.25, 0.1648], ["Ti", "4e", 0, 0.25, 0.5034], ["Ti", "4e", 0, 0.25, 0.8338], ["Al", "4a", 0, 0, 0], ["Al", "8h", 0, 0.0088, 0.6646]]}}, "run_times": {"relaxation_and_ground_state": ["The learned potential PET-MAD, first guess at the structure, which DFT may not use (12 atoms): 11 s on 4 vCPUs (AMD EPYC).", "r²SCAN single point, 9 runs (12 atoms): from 10 s (144 k-points, light settings) to 34 s (144 k-points, spin-polarised, light settings) on 4 vCPUs (AMD EPYC), summing to 3.4 min.", "r²SCAN single point, 17 runs (spin-polarised): from 8 s (12 atoms, 320 k-points, light settings) to 27 s (24 atoms, 96 k-points, light settings) on 16 vCPUs (AMD EPYC), summing to 4.5 min.", "r²SCAN relaxation, 2 runs (spin-polarised, 5 steps): 15 s (12 atoms, 189 k-points) and 31 s (24 atoms, 135 k-points) on 16 vCPUs (AMD EPYC).", "r²SCAN single point with band energies (24 atoms, 216 k-points, bands at 117 k-points, spin-polarised): 46 s on 16 vCPUs (AMD EPYC).", "Together these used 1.9 vCPU-hours."]}}